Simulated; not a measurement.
{"formula": "Sc2Zr5Al", "space_group": "Amm2", "property": "plasma frequency and Fermi velocity", "method": {"name": "r²SCAN", "program": "The DFT code and BoltzTraP2 26.3.1", "known_error": "In our tests on 28 metals, its plasma frequencies missed the measured ones by 13% in the median and were mostly too high, most of all in the magnets Fe and FeSn, at 1.7 and 2.6 times the measured."}, "notes": ["BoltzTraP2 interpolated the bands from 1302 irreducible k-points. The sums over the Fermi surface are at 300 K, without spin–orbit coupling. The plasma frequency is Drude's, unscreened. All electrons are taken to have one mean free path λ, which isn't calculated. Correlations that make electrons heavier are left out."], "structure": {"cell": {"a": 5.036, "b": 6.467, "c": 11.105}, "sites": [["Sc", "2a", 0, 0, 0], ["Sc", "2b", 0.5, 0, 0.338], ["Zr", "2a", 0, 0, 0.5082], ["Zr", "4d", 0, 0.2384, 0.7594], ["Zr", "4e", 0.5, 0.2439, 0.5847], ["Al", "2b", 0.5, 0, 0.8391]], "relaxed_in": "r²SCAN", "starting_structure": "a calculated one from the Open Quantum Materials Database"}, "values": {"plasma_frequency_eV": 2.02, "rms_fermi_velocity_1e5_m_per_s": 1.82, "resistivity_times_mean_free_path_1e-16_ohm_m2": 24.1, "lowest_plasma_frequency_eV": 1.93, "highest_plasma_frequency_eV": 2.1, "resistivity_times_mean_free_path_along_best_axis_1e-16_ohm_m2": 23.0, "resistivity_times_mean_free_path_along_worst_axis_1e-16_ohm_m2": 25.9}, "ground_state": {"method": "r²SCAN", "program": "dft", "energy_above_hull_meV_per_atom": 83, "magnetic_order": "none"}, "notes_on_the_results": {"notes": ["The plasma frequency is 2.10 eV along c, 2.03 along a and 1.93 along b, with a root mean square of 2.02. On their own k-mesh, these sums have 1.07 states per eV and atom at the Fermi level.", "The resistivity times λ is 23.0 × 10⁻¹⁶ Ω m² along a, 23.6 along c and 25.9 along b, with a harmonic mean of 24.1."]}, "run_times": {"this_property": ["r²SCAN single point with band energies (8 atoms, 252 k-points, bands at 80 k-points): 25 s on 4 vCPUs (AMD EPYC).", "r²SCAN single point with band energies, 6 runs (8 atoms, 252 k-points): from 11 s (bands at 186 k-points) to 35 s (bands at 1,302 k-points) on 16 vCPUs (AMD EPYC), summing to 2.1 min.", "BoltzTraP2, band interpolation and Boltzmann transport, 4 runs (8 atoms, 8 bands): from 4 s (80 irreducible k-points) to 12 s (1,302 irreducible k-points) on 4 vCPUs (AMD EPYC), summing to 26 s.", "Together these used 38 vCPU-minutes."]}}